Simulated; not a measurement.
{"formula": "Ba3IrO6", "space_group": "C2/m", "property": "quasiparticle band gap", "method": {"name": "G₀W₀ from r²SCAN, without phonons or spin–orbit coupling", "program": "VASP 6.6.1", "known_error": "We have no test on such magnets, and in our tests on 16 magnetic insulators of 3d metals, G₀W₀ from r²SCAN missed the measured gap, mostly an optical one, by 0.35 eV on average and by 1.1 at worst, and was usually too narrow."}, "notes": ["Whether the gap is direct is judged in the zone of the magnetic cell, which is twice as large as the crystal's primitive cell and folds its bands.", "Spin–orbit coupling on Ir could move the gap by tenths of an eV or more, either way.", "VASP gives the quasiparticle levels, in the ground state's magnetic order, and our own scripts extrapolate them in k-points and basis and interpolate them between k-points.", "The remaining notes are on the crystal's structure and ground state.", "The magnetic orders were compared without spin–orbit coupling, which is strong on Ir, and can change which is lowest.", "r²SCAN can choose the wrong magnetic order, or give one to a crystal that really has none."], "structure": {"cell": {"a": 10.491, "b": 6.075, "c": 6.324, "beta": 123.44}, "sites": [["Ba", "2a", 0, 0, 0], ["Ba", "4i", 0.2413, 0, 0.7271], ["Ir", "2d", 0, 0.5, 0.5], ["O", "4i", 0.2924, 0, 0.2045], ["O", "8j", 0.0539, 0.2756, 0.3451]], "relaxed_in": "r²SCAN", "starting_structure": "a calculated one from the Open Quantum Materials Database"}, "values": {"band_gap_eV": 1.8, "gap_type": "indirect, but nearly direct", "least_direct_gap_eV": 1.87, "numerical_error_eV": 0.17, "band_gap_with_spin_orbit_eV": null, "band_gap_in_r²SCAN_eV": 0.8, "quasiparticle_weight_at_valence_top": 0.7, "quasiparticle_weight_at_conduction_bottom": 0.72}, "ground_state": {"method": "r²SCAN", "program": "our DFT code", "energy_above_hull_meV_per_atom": 0, "band_gap_eV": 0.81, "band_gap_with_spin_orbit_eV": 0.68, "magnetic_order": "antiferromagnetic"}, "notes_on_the_results": {"notes": ["By their charge within the atoms' spheres, the states at the top are 43% O p and 36% Ir d, and those at the bottom 50% Ir d and 22% O p. In these runs r²SCAN's own gap is 0.80 eV. The electrons' permittivity ε∞, in the RPA on r²SCAN's orbitals, is 5.1 on the finest mesh. The quasiparticles' weights Z are 0.70 at the top and 0.72 at the bottom.", "Convergence: meshes of 2, 8 and 12 k-points, with the screening and the empty bands cut off at 100 eV, put the two edge states 1.83 eV apart. Extrapolating the mesh changes that by +0.01 eV, and extrapolating the basis by −0.05 eV. These steps are numerical, and only their sum is G₀W₀'s gap. The basis's effect was found on a coarse mesh, in the chemical cell with parallel spins, with cutoffs of up to 340 eV, and carried to these states by a fit on their orbitals. The gap's numerical error is about ±0.17 eV, mostly from the basis.", "With spin–orbit coupling and the spins along c, the gap is 1.60 eV. The shifts are those of like states in self-consistent r²SCAN+U, at the edges' k-points and others near them in energy. That run has a U of 4 eV, starts from the collinear filling of the d orbitals, and tries no other. These values with the coupling are unsure, since on Ir the coupling may be strong enough to reorder a shell or to bring another level to the gap, which such shifts would miss."]}, "run_times": {"this_property": ["Our DFT code, r²SCAN single point with band energies (20 atoms, 108 k-points, bands at 4 k-points, spin-polarised): 17 s on 16 vCPUs (AMD EPYC)."]}}